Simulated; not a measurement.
{"formula": "Ru4Al3B2", "space_group": "P4/mmm", "property": "surface energy and work function", "of": {"face": "(2 1 0)", "termination": "half a plane of Al, with Ru at 0.11 Å beneath it as cut"}, "method": {"name": "r²SCAN on a slab", "program": "dft", "known_error": "In our r²SCAN tests, work functions were 0.2 eV too low on average and up to 0.7 (37 faces of 16 crystals), and five elements' mean surface energies within 21% of measurement; compounds' are untested."}, "notes": ["The surface stress is rough: in our test on one face of a metal, it went from 0.8 to 1.9 N/m with the mesh and the thickness.", "The cut leaves half of one plane on each side, and a face that ends in a whole plane can have very different values.", "The cut breaks 36.0 Ru–Al (2.54 to 2.86 Å), 14.4 Ru–Ru (2.81 to 3.06 Å), 10.8 Al–B (2.33 to 2.62 Å), 7.2 Ru–B (2.26 Å) and 5.4 Al–Al (2.61 to 2.94 Å) bonds per nm², for the two new faces together.", "The slab is bare and stoichiometric. A learned potential (PET-OMat) chose its cut and starting positions, from which r²SCAN relaxed it. A reconstruction may have been missed, and no other thickness was tried."], "structure": {"cell": {"a": 8.484, "c": 2.926}, "sites": [["Ru", "4j", 0.3239, 0.3239, 0], ["Ru", "4l", 0.2551, 0, 0], ["Al", "1b", 0, 0, 0.5], ["Al", "1d", 0.5, 0.5, 0.5], ["Al", "4o", 0.1536, 0.5, 0.5], ["B", "4k", 0.1942, 0.1942, 0.5]], "relaxed_in": "r²SCAN", "starting_structure": "a calculated one from the Materials Project", "slab": {"atoms": 108, "thickness_A": 11.4, "surface_cell": {"a": 2.93, "b": 37.94, "gamma": 90.0}}}, "values": {"surface_energy_J_per_m2": 2.56, "work_function_eV": 4.17, "tensile_surface_stress_averaged_over_directions_N_per_m": 1.9, "outer_atoms_move_out_from_slab_middle_A": {"Al": -0.04}}, "ground_state": {"method": "r²SCAN", "program": "dft", "energy_above_hull_meV_per_atom": 0, "magnetic_order": "none"}, "notes_on_the_results": {"notes": ["Another cut of this face gives 2.59 J/m², as the mean of its two sides.", "Another cut of this face gives 2.56 J/m²."]}, "run_times": {"this_property": ["The learned potential PET-OMat, first guess at the structure, which DFT may not use (18 atoms): 9 s on 4 vCPUs (AMD EPYC).", "The learned potential PET-OMat, screening and relaxations of candidate slabs, 4 runs: from 57 s (at most 112 atoms, 1 face) to 3.6 min (at most 112 atoms, 8 faces) on 16 vCPUs, summing to 8.2 min.", "r²SCAN relaxation in a fixed cell, 3 runs (cell with vacuum, 6 steps): from 25 s (36 atoms, 52 k-points) to 86 s (108 atoms, 13 k-points) on 16 vCPUs (AMD EPYC), summing to 2.8 min.", "r²SCAN single point, 4 runs: from 18 s (18 atoms, 1,026 k-points) to 4.7 min (108 atoms, 38 k-points, cell with vacuum) on 16 vCPUs, summing to 6.8 min.", "r²SCAN single point, 5 runs: from 69 s (18 atoms, 1,045 k-points) to 5.0 min (36 atoms, 608 k-points) on 4 vCPUs, summing to 14 min.", "r²SCAN single point, 2 runs: 5 s (36 atoms, 684 k-points) and 8 s (108 atoms, 38 k-points, cell with vacuum) on one H100 GPU.", "r²SCAN relaxation in a fixed cell (36 atoms, 65 k-points, cell with vacuum, 6 steps): 1.9 min on 4 vCPUs (Intel Xeon 6975P-C).", "r²SCAN relaxation in a fixed cell, 2 runs (cell with vacuum): 61 s (72 atoms, 39 k-points, 5 steps) and 97 s (108 atoms, 13 k-points, 6 steps) on 16 vCPUs (AMD EPYC).", "Together these used 6.5 vCPU-hours and 13 s of an H100.", "These runs were for 6 cuts of its faces together."]}}